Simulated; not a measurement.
{"formula": "Fr2MoOCl5", "space_group": "I4mm", "property": "orbital make-up of the electronic states", "method": {"name": "r²SCAN+U+rVV10 (U = 2.7 eV on Mo), with Löwdin's projections of the states", "program": "our DFT code", "known_error": "In our tests on eleven compounds of Cr to Ni, VASP's U, which acts on other orbitals than our DFT code's, gave the d states 1 to 9 points more of the valence edge, in one made the lowest empty state another band's, and moved the d states' centre up by up to 0.4 eV and the anion's p down by up to 0.6 in the five where those were compared, while another choice of orbitals often changes a share by 10 to 60% of itself."}, "notes": ["Our DFT code projects the states on free atoms' orbitals, made orthogonal by Löwdin's method, and our own script averages over energy, so counts and shares are approximate.", "A shell's centre is the mean energy of the middle 80% of its filled states, over all its element's atoms, and its marks are the means around their 10% and 90% points. Its count includes its share of the bonds, so a formally empty shell has one too.", "What a shell has below the lowest energy that is counted, as in the 2s bands of N, O and F, is left out, so its count can be short.", "Energies are from the valence-band top, and states are counted down to −12 eV. A shell may have gaps between its marks, so its centre is a mean and needn't be a level. Weight in a distant band can pull a mark far out, and the centre too.", "The U lowers the filled states of the shell that it acts on and raises the empty ones, so these figures depend on its size.", "The shares of the highest filled and the lowest empty state are means over any states that are degenerate with them. Those within 0.3 eV can differ, since a flatter band nearby can outweigh that state.", "The rest of the states lies in shells that aren't named, such as most elements' outer s, or in no orbital, as between the atoms. Most metals' empty p shells aren't projected on, so their neighbours' counts and shares take in part of that weight.", "The values leave out spin–orbit coupling.", "The remaining notes are on the crystal's structure and ground state.", "Nearly all the compounds of Fr from which the hull is built are copies of like elements' compounds, so a missing competing phase is likelier than usual.", "r²SCAN+U+rVV10 can choose the wrong magnetic order, or give one to a crystal that really has none.", "A U can give moments to a compound with one d electron that really has none, as it does the metal SrVO₃, and VO₂, whose ions really pair."], "caution": "The crystal's structure or ground state is in some doubt; see the notes after the results.", "values": {"filled_shells": {"Mo 4d": {"electrons_per_atom": 3.8, "centre_eV": -3.71, "lower_mark_eV": -4.8, "upper_mark_eV": -1.2}, "O 2p": {"electrons_per_atom": 4.5, "centre_eV": -3.68, "lower_mark_eV": -4.7, "upper_mark_eV": -1.5}, "Cl 3p": {"electrons_per_atom": 5.5, "centre_eV": -1.61, "lower_mark_eV": -3.6, "upper_mark_eV": -0.5}}, "shares_within_0.3_eV_of_the_valence_band_top_percent": {"Cl 3p": 63, "Mo 4d": 34, "the rest": 4}, "shares_within_0.3_eV_of_the_conduction_band_bottom_percent": {"Mo 4d": 59, "O 2p": 26, "Cl 3p": 10, "the rest": 5}, "shares_of_the_highest_filled_state_percent": {"Cl 3p": 62, "Mo 4d": 34, "the rest": 3}, "shares_of_the_lowest_empty_state_percent": {"Mo 4d": 59, "O 2p": 27, "Cl 3p": 8, "the rest": 6}}, "structure": {"cell": {"a": 7.203, "c": 10.42}, "sites": [["Fr", "4b", 0, 0.5, 0], ["Mo", "2a", 0, 0, 0.2306], ["O", "2a", 0, 0, 0.0693], ["Cl", "2a", 0, 0, 0.4767], ["Cl", "8c", 0.2361, 0.2361, 0.2508]], "relaxed_in": "r²SCAN+U+rVV10 (U = 2.7 eV on Mo)", "starting_structure": "a guess, made by putting other elements into another crystal's structure, with its cell estimated from like compounds, by learned potentials and a fit to DFT's volumes"}, "ground_state": {"method": "r²SCAN+U+rVV10", "program": "our DFT code", "energy_above_hull_meV_per_atom": 0, "magnetic_order": "antiferromagnetic"}, "notes_on_the_results": {"notes": ["The remaining notes are on the crystal's structure and ground state.", "The spins lie 7.2 Å or more apart and hardly couple, so they would be paramagnetic at all but the lowest temperatures.", "The electrons with a U may settle in several states, and this is the lowest that a search found in this cell.", "The gap in r²SCAN+U+rVV10 may be too narrow, but a U on Mo or W can also open a gap in a crystal that is really a metal."]}, "run_times": {"this_property": ["Our DFT code, r²SCAN+U+rVV10 single point with density of states (18 atoms, 48 k-points, 384-point k-mesh for the density of states, spin-polarised): 89 s on 16 vCPUs (AMD EPYC)."]}}